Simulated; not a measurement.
{"formula": "CuOs2F12", "space_group": "P-1", "property": "relaxed structure and formation energy", "method": {"name": "r²SCAN+rVV10", "program": "dft", "known_error": "On layered crystals in our tests, it missed measured formation enthalpies by 0.08 eV per atom and volumes by 1.9% on average; but in 131 F-rich crystals, r²SCAN+rVV10, mostly without a U, made every volume smaller than the measured one, by 6% on average. Its competing phases and elements may have used any of our builds. Put on one zero, their energies agreed within 0.13 meV per atom in nine of ten, but about one magnetic run in fifty ended in another state."}, "notes": ["A learned potential took the relaxation's first steps, and DFT finished it. No distortion of lower symmetry was looked for, except any that an order of spins or orbitals brings, so the crystal may be unstable against one.", "The values with spin–orbit coupling rest on a further run, with no atom moved and the spins started along c. All the others leave it out.", "The hull is built from a list of measured and predicted phases of these elements, in the same method. Most of those were relaxed by a learned potential and then loosely by DFT, which in a few left the potential's cell as it was.", "In our tests the cohesive energies of 22 transition metals missed by 0.4 eV per atom on average, and a compound carries its elements' errors in proportion.", "A label such as F1 counts that element's sites, in the structure's order.", "The formation energy is relative to fcc Cu, hcp Os and F₂ molecules.", "Our list of phases has no other structure of this formula, so none was compared.", "Its gap is called direct or indirect in the zone of the magnetic cell, which is twice as large as the crystal's primitive cell and folds its bands.", "Without a U, the gap in r²SCAN+rVV10 of a compound with moments on an open d shell can be several times too narrow.", "The magnetic orders were compared without spin–orbit coupling, which is strong on Os, and can change which is lowest.", "r²SCAN+rVV10 can choose the wrong magnetic order, or give one to a crystal that really has none."], "values": {"formation_energy_eV_per_atom": -1.969, "energy_above_hull_meV_per_atom": 0, "cohesive_energy_eV_per_atom": 4.1, "band_gap_eV": 0.96, "gap_is_direct": false, "least_direct_gap_eV": 0.97, "density_g_per_cm3": 5.91, "volume_Å3_per_atom": 12.58, "magnetic_order": "antiferromagnetic", "kind_of_order_is_decided_in_this_method": true, "net_moment_μB_per_formula_unit": 0.0, "formation_energy_with_spin_orbit_eV_per_atom": -1.971, "band_gap_with_spin_orbit_eV": 0.89, "dimensions_of_bonding": 2, "is_polar": false, "nearest_neighbours_Å": {"Os–F": 1.84, "Cu–F": 1.93}, "neighbours": {"Cu": "6 F (2 at 1.93, 2 at 1.94 and 2 at 2.18 Å) [CuF₆ octahedron, uneven bonds]", "Os": "6 F (3 at 1.84, 1 at 1.92 and 2 at 1.96 Å) [OsF₆ octahedron]", "F1, F3 and F5": "1 Os at 1.84 Å", "F2": "1 Os at 1.92 Å and 1 Cu at 2.18 Å (Os–F–Cu 133°)", "F4 and F6": "1 Cu at 1.93 to 1.94 Å and 1 Os at 1.96 Å (Cu–F–Os 135°)"}, "shortest_distances_of_other_pairs_Å": {"Cu–Os": 3.6}, "lowest_mixture_of_other_formulas": [{"formula": "CuOsF7", "space_group": "Imma", "share_of_atoms": 0.6, "formation_energy_eV_per_atom": -1.932, "structure_is_by_analogy": true}, {"formula": "OsF5", "space_group": "P2_1/c", "share_of_atoms": 0.4, "formation_energy_eV_per_atom": -1.945, "structure_is_from": "the Materials Project"}], "energy_above_that_mixture_meV_per_atom": -31}, "structure": {"cell": {"a": 4.946, "b": 5.478, "c": 8.35, "alpha": 104.1, "beta": 90.85, "gamma": 119.43}, "sites": [["Cu", "1a", 0, 0, 0], ["Os", "2i", 0.2407, 0.4915, 0.7444], ["F", "2i", 0.1898, 0.7462, 0.2938], ["F", "2i", 0.2185, 0.7322, 0.9472], ["F", "2i", 0.2286, 0.7369, 0.6322], ["F", "2i", 0.2724, 0.2497, 0.8736], ["F", "2i", 0.2846, 0.2632, 0.5561], ["F", "2i", 0.3009, 0.2604, 0.2025]], "relaxed_in": "r²SCAN+rVV10", "before_relaxation": {"source": "a guess, made by putting other elements into another crystal's structure, and relaxing or resizing it with learned potentials", "space_group": "P-1", "cell": {"a": 4.933, "b": 5.375, "c": 8.597, "alpha": 104.39, "beta": 90.37, "gamma": 117.27}, "sites": [["Cu", "1a", 0, 0, 0], ["Os", "2i", 0.252, 0.507, 0.7494], ["F", "2i", 0.1701, 0.7252, 0.2881], ["F", "2i", 0.2146, 0.7444, 0.9471], ["F", "2i", 0.2314, 0.7496, 0.637], ["F", "2i", 0.2857, 0.2666, 0.8713], ["F", "2i", 0.2969, 0.2746, 0.5658], ["F", "2i", 0.3073, 0.2526, 0.2056]]}}, "notes_on_the_results": {"notes": ["Through its 6 F, Cu shares corners with 6 Os. Through its 6 F, Os shares corners with 3 Cu.", "The strongest bonds, judged by their lengths, form layers, and the shortest contact between those is F–F at 2.78 Å."]}, "run_times": {"relaxation_and_ground_state": ["The learned potential PET-MAD, first guess at the structure, which DFT may not use (15 atoms): 14 s on 4 vCPUs (AMD EPYC).", "r²SCAN+rVV10 single point, 19 runs: from 6 s (15 atoms, 75 k-points, light settings) to 39 s (30 atoms, 40 k-points, spin-polarised, light settings) on 16 vCPUs, summing to 3.6 min.", "r²SCAN+rVV10 relaxation, 3 runs (spin-polarised): from 21 s (30 atoms, 112 k-points, 2 steps) to 82 s (15 atoms, 224 k-points, 15 steps) on 16 vCPUs (AMD EPYC), summing to 2.4 min.", "r²SCAN+rVV10 single point, 5 runs (15 atoms, spin-polarised): from 15 s (75 k-points, light settings) to 51 s (256 k-points) on 16 vCPUs (AMD EPYC), summing to 2.0 min.", "r²SCAN+rVV10 relaxation, 2 runs (spin-polarised): 2.7 min (15 atoms, 224 k-points, 8 steps) and 9.9 min (30 atoms, 60 k-points, 26 steps) on 16 vCPUs (AMD EPYC).", "r²SCAN+rVV10 single point with band energies, 3 runs (30 atoms, spin-polarised): from 13 s (40 k-points, bands at 15 k-points) to 57 s (112 k-points, bands at 226 k-points) on 16 vCPUs (AMD EPYC), summing to 2.0 min.", "r²SCAN+rVV10+SOC single point with band energies (30 atoms, 40 k-points, bands at 15 k-points): 58 s on 16 vCPUs (AMD EPYC).", "Together these used 6.3 vCPU-hours."]}}